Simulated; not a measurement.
{"formula": "SrNiRh2Ga4", "space_group": "R-3m", "property": "electric field gradients and quadrupole couplings", "method": {"name": "r²SCAN", "program": "dft", "known_error": "In our tests on 74 crystals, 83 quadrupole couplings of various elements lay typically 10% from the measured ones, and within 25% four times in five, though small ones can be far off."}, "notes": ["The gradients are for atoms at rest. Vzz is the tensor's principal value of largest size. A coupling is the size of eQVzz/h, for the isotope's tabulated quadrupole moment Q (Stone, IAEA, INDC(NDS)-0833, 2021). A site's number counts its element's sites in the structure's order."], "caution": "Some of these results are doubtful; see the notes after them.", "structure": {"cell": {"a": 4.175, "c": 27.731}, "sites": [["Sr", "3a", 0, 0, 0], ["Ni", "3b", 0, 0, 0.5], ["Rh", "6c", 0, 0, 0.2259], ["Ga", "6c", 0, 0, 0.1347], ["Ga", "6c", 0, 0, 0.4096]], "relaxed_in": "r²SCAN", "starting_structure": "a calculated one from the Alexandria database"}, "values": {"sites": {"Sr": {"Vzz_1e21_V_per_m2": 0.17, "asymmetry": 0.0, "isotope": "87Sr", "quadrupole_coupling_size_MHz": 1.22, "highest_NQR_line_MHz": 0.204}, "Ni": {"Vzz_1e21_V_per_m2": null}, "Rh": {"Vzz_1e21_V_per_m2": null}, "Ga1": {"Vzz_1e21_V_per_m2": 3.01, "asymmetry": 0.0, "Vzz_axis": "along c (towards a neighbouring Rh)", "isotope": "69Ga", "quadrupole_coupling_size_MHz": 12.4, "highest_NQR_line_MHz": 6.22}, "Ga2": {"Vzz_1e21_V_per_m2": -1.07, "asymmetry": 0.0, "Vzz_axis": "along c (towards a neighbouring Ni)", "isotope": "69Ga", "quadrupole_coupling_size_MHz": 4.41, "highest_NQR_line_MHz": 2.2}}}, "ground_state": {"method": "r²SCAN", "program": "dft", "energy_above_hull_meV_per_atom": 72, "magnetic_order": "none"}, "notes_on_the_results": {"notes": ["In 10²¹ V/m², Vzz comes out as +0.55 (asymmetry 0.00) at Ni and −0.32 (asymmetry 0.00) at Rh. That isn't given as a value, since it changes much with the k-points.", "At Ga2, a coarser mesh of k-points changes the gradient by 9%.", "By Löwdin's projections, Ga1's p orbital along the axis of Vzz holds 0.68 electrons, and the two across it 0.77 each on average; Ga2's p orbital along the axis of Vzz holds 0.80 electrons, and the two across it 0.70 each on average. These counts move charge from anions to cations, so they compare only between sites with like neighbours, and to about 0.03 electron. In our tests an imbalance of under 0.2 electron followed the gradient poorly.", "At Sr, a coarser mesh of k-points may change the gradient by up to a quarter, or by 0.04 × 10²¹ V/m² where it is small."]}, "run_times": {"this_property": ["r²SCAN single point with electric field gradients (8 atoms, 3,267 k-points): 22 s on 16 vCPUs (AMD EPYC).", "r²SCAN single point with electric field gradients (8 atoms, 1,350 k-points): 30 s on 4 vCPUs (AMD EPYC).", "r²SCAN single point (8 atoms, 722 k-points): 25 s on 4 vCPUs (AMD EPYC).", "Together these used 9.5 vCPU-minutes."]}}